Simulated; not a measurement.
{"formula": "Na2TcF7", "space_group": "C2/c", "property": "electric field gradients and quadrupole couplings", "method": {"name": "r²SCAN", "program": "dft", "known_error": "In our tests on 74 crystals, none a known magnet or with a U, 83 quadrupole couplings lay typically 10% from the measured ones, but small ones can be far off, and in four salts with nearly degenerate d orbitals Fe's Mössbauer splittings were mostly 1.6 to 3 times too large."}, "notes": ["The gradients are for atoms at rest. Vzz is the tensor's principal value of largest size. A coupling is the size of eQVzz/h, for the isotope's tabulated quadrupole moment Q (Stone, IAEA, INDC(NDS)-0833, 2021). A site's number counts its element's sites in the structure's order.", "The gradients are those of the magnetic state, whose order, uneven filling of the orbitals or slight distortion can give a site a gradient or an asymmetry that the structure's symmetry forbids. Where it makes a site's atoms differ, the largest is given. An NQR line leaves out the hyperfine field of that order, which would split it.", "The remaining notes are on the crystal's structure and ground state.", "r²SCAN can choose the wrong magnetic order, or give one to a crystal that really has none."], "caution": "The crystal's structure or ground state is in some doubt; see the notes after the results.", "structure": {"cell": {"a": 12.428, "b": 6.13, "c": 8.604, "beta": 128.28}, "sites": [["Na", "8f", 0.1924, 0.0785, 0.2877], ["Tc", "4e", 0, 0.6259, 0.25], ["F", "4e", 0, 0.942, 0.25], ["F", "8f", 0.0869, 0.3288, 0.0258], ["F", "8f", 0.1193, 0.373, 0.3753], ["F", "8f", 0.1623, 0.2996, 0.7772]], "relaxed_in": "r²SCAN", "starting_structure": "a calculated one from the Alexandria database"}, "values": {"sites": {"Na": {"Vzz_1e21_V_per_m2": 0.67, "asymmetry": 0.28, "Vzz_axis": "at 75° to its shortest bond (to F)", "isotope": "23Na", "quadrupole_coupling_size_MHz": 1.69, "highest_NQR_line_MHz": 0.857}, "Tc": {"Vzz_1e21_V_per_m2": -10.2, "asymmetry": 0.51, "isotope": "99Tc", "quadrupole_coupling_size_MHz": 31.7, "highest_NQR_line_MHz": 5.17}, "F1": {"Vzz_1e21_V_per_m2": 14.1, "asymmetry": 0.22}, "F2": {"Vzz_1e21_V_per_m2": 13.7, "asymmetry": 0.15}, "F3": {"Vzz_1e21_V_per_m2": 17.3, "asymmetry": 0.11}, "F4": {"Vzz_1e21_V_per_m2": 14.6, "asymmetry": 0.19}}}, "ground_state": {"method": "r²SCAN", "program": "dft", "energy_above_hull_meV_per_atom": 0, "magnetic_order": "antiferromagnetic"}, "notes_on_the_results": {"notes": ["The remaining notes are on the crystal's structure and ground state.", "Without a U, the gap in r²SCAN of a compound with moments on an open d shell can be several times too narrow."]}, "run_times": {"this_property": ["r²SCAN single point with electric field gradients (20 atoms, 144 k-points, spin-polarised): 57 s on 16 vCPUs (Intel Xeon)."]}}